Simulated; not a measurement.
{"formula": "Rb2PbZnO4", "space_group": "I-4", "property": "band gap", "method": {"name": "HSE06, without phonons or spin–orbit coupling, but for the values that name the coupling", "program": "dft", "known_error": "In our tests on 31 oxides and halides of Zn, Cd, Ga, In, Ge, Sn or Sb, HSE06's gap was nearly always narrower than the measured one, by 0.55 eV on average."}, "notes": ["The change that spin–orbit coupling makes to the gap is from HSE06 made self-consistent with it."], "values": {"band_gap_eV": 2.27, "gap_type": "direct", "valence_top_at": "Γ", "conduction_bottom_at": "Γ", "least_direct_gap_eV": 2.27, "band_gap_with_spin_orbit_eV": 2.29, "least_direct_gap_with_spin_orbit_eV": 2.29}, "structure": {"cell": {"a": 6.149, "c": 7.781}, "sites": [["Rb", "2a", 0, 0, 0], ["Rb", "2c", 0, 0.5, 0.25], ["Pb", "2b", 0, 0, 0.5], ["Zn", "2d", 0, 0.5, 0.75], ["O", "8g", 0.1429, 0.2543, 0.6355]], "relaxed_in": "r²SCAN", "starting_structure": "a calculated one from the Alexandria database"}, "ground_state": {"method": "r²SCAN", "program": "dft", "energy_above_hull_meV_per_atom": 30, "band_gap_eV": 1.25, "band_gap_with_spin_orbit_eV": 1.26, "magnetic_order": "none"}, "run_times": {"this_property": ["HSE06 single point with band energies (8 atoms, 108 k-points, bands at 2 k-points): 10 s on 16 vCPUs (AMD EPYC).", "HSE06 single point (8 atoms, 3×3×3 k-mesh): 6 s on 16 vCPUs (Intel Xeon).", "HSE06+SOC single point (8 atoms, 3×3×3 k-mesh): 45 s on 16 vCPUs (Intel Xeon).", "Together these used 16 vCPU-minutes."]}}